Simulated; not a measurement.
{"formula": "Si7C", "space_group": "P-43m", "property": "shifts of the vibrations at Γ with pressure", "method": {"name": "harmonic modes at Γ, from force constants by perturbation theory in r²SCAN, in cells with 2% less and more volume, with the shape and atoms relaxed", "program": "The DFT code, with our own scripts for the modes and their slopes", "known_error": "In our only test on a metal, Sb, the slope was nearly twice the measured one, while in 14 insulators without moments, half of 62 measured slopes, all under 10 cm⁻¹ per GPa, were met within 0.4."}, "notes": ["A Grüneisen parameter is −d ln ν/d ln V, and a slope is that times the frequency over the bulk modulus, both at zero pressure and 0 K.", "In our tests, two codes' Grüneisen parameters differed by up to 0.15 for lines above 170 cm⁻¹, and mostly by up to 0.4 for those from 90 to 150, and none under 90 was compared.", "The k-points can move a metal's low modes far: in our tests a denser mesh raised one by half in one metal, and made a large imaginary one real in another."], "caution": "Some of these results are doubtful; see the notes after them.", "structure": {"cell": {"a": 5.172}, "sites": [["Si", "3c", 0, 0.5, 0.5], ["Si", "4e", 0.2249, 0.2249, 0.2249], ["C", "1a", 0, 0, 0]], "relaxed_in": "r²SCAN", "starting_structure": "an ordered model of a disordered alloy, made by putting other elements into a structure from the Materials Project or the Crystallography Open Database and relaxing it with the learned potential PET-OMat"}, "values": {"highest_mode_slope_cm-1_per_GPa": 7.9, "highest_mode_gruneisen_parameter": 1.5, "least_gruneisen_parameter_of_modes_from_50_cm-1": -1.45, "modes": [{"frequency_cm-1": 177, "symmetry": "T1", "allowed_in": "neither Raman nor infrared", "gruneisen_parameter": -1.18, "slope_cm-1_per_GPa": -1.9, "kinetic_energy_and_motion": "Si 100%"}, {"frequency_cm-1": 183, "symmetry": "T2", "allowed_in": "Raman and infrared", "gruneisen_parameter": -1.45, "slope_cm-1_per_GPa": -2.3, "kinetic_energy_and_motion": "Si 94%; bends Si₄C groups"}, {"frequency_cm-1": 430, "symmetry": "A1", "allowed_in": "Raman", "gruneisen_parameter": 1.39, "slope_cm-1_per_GPa": 5.3, "kinetic_energy_and_motion": "Si 100%; stretches Si–C symmetrically"}, {"frequency_cm-1": 455, "symmetry": "T2", "allowed_in": "Raman and infrared", "gruneisen_parameter": 1.1, "slope_cm-1_per_GPa": 4.4, "kinetic_energy_and_motion": "Si 99%; stretches Si–Si"}, {"frequency_cm-1": 461, "symmetry": "E", "allowed_in": "Raman", "gruneisen_parameter": 0.73, "slope_cm-1_per_GPa": 3.0, "kinetic_energy_and_motion": "Si 100%; bends Si₄C groups"}, {"frequency_cm-1": 489, "symmetry": "T1", "allowed_in": "neither Raman nor infrared", "gruneisen_parameter": 1.37, "slope_cm-1_per_GPa": 5.9, "kinetic_energy_and_motion": "Si 100%; stretches Si–Si"}, {"frequency_cm-1": 500, "symmetry": "T2", "allowed_in": "Raman and infrared", "gruneisen_parameter": 1.22, "slope_cm-1_per_GPa": 5.4, "kinetic_energy_and_motion": "Si 86%; stretches Si–Si"}, {"frequency_cm-1": 592, "symmetry": "T2", "allowed_in": "Raman and infrared", "gruneisen_parameter": 1.5, "slope_cm-1_per_GPa": 7.9, "kinetic_energy_and_motion": "C 72%, Si 28%; stretches Si–C antisymmetrically"}], "bulk_modulus_GPa": 113}, "ground_state": {"method": "r²SCAN", "program": "dft", "energy_above_hull_meV_per_atom": 261, "magnetic_order": "none"}, "notes_on_the_results": {"notes": ["If it's really a metal, free electrons largely hide the infrared lines.", "A separate calculation of its harmonic spectrum, by frozen waves, found no imaginary mode at its own wavevectors."]}, "run_times": {"this_property": ["r²SCAN relaxation in a fixed cell, 3 runs (8 atoms, 686 k-points): from 10 s (2 steps) to 12 s (3 steps) on 4 vCPUs (AMD EPYC), summing to 33 s.", "r²SCAN DFPT Γ-point phonons with their ground state, 3 runs (8 atoms, 686 k-points): 38 to 69 s each on 16 vCPUs (AMD EPYC), summing to 2.7 min.", "Together these used 46 vCPU-minutes."]}}